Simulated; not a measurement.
{"property": "hyperfine couplings of a paramagnetic defect, as ESR and ENDOR would see them", "host": "wurtzite AlN", "formula": "AlN", "defect": "Au on a site of Al", "symbol": "Au_Al", "charge": -1, "spin_S": "1/2", "method": "Every coupling is calculated by DFT, and not measured, in the plane-wave PAW program VASP 6.6.1 (a patched build), with the tensors as in Szász, Hornos, Marsman and Gali (Phys. Rev. B 88, 075202). Each is under its method's name: the screened hybrid HSE06; DD-PBE0, an unscreened hybrid with a share of 1/ε∞ = 0.236 of exact exchange (with ε∞ from r²SCAN in our DFT code); the meta-GGA r²SCAN; or the GGA PBEsol. With less exact exchange a trapped carrier tends to spread further. The cell has 160 sites, on r²SCAN's lattice from our DFT code, with the Γ point alone, a cutoff of 400 eV and the PAW files Al_GW, Au and N. The starting structure and the spin came from an earlier search over sites, shapes and spins, in r²SCAN and HSE06 in our DFT code. HSE06 relaxed it at that spin, aiming at forces under 0.05 eV/Å. Each method was then made self-consistent at that one structure and spin, from HSE06's orbitals. To show the one k-point's error, which is probably smaller in the hybrids, PBEsol was also run on a 2×2×2 Monkhorst–Pack mesh. The contact term includes VASP's perturbative term for the core's polarisation at Au and N, which VASP finds with a GGA's potential in every method. It leaves out the frozen core's polarisation at Al. No quadrupole coupling is given for Au, as the field gradient there depends too much on the PAW file or on spin–orbit coupling. The calculation is scalar-relativistic, with no spin–orbit coupling, and so has no g shift and no orbital term. It has no vibrations either. Nuclear spins, moments and abundances are from EasySpin's table, after Stone (IAEA INDC(NDS)-0658 and 0650).", "lab_check": "For transition-metal guests' own nuclei, the method missed its check against 28 measured couplings: HSE06's median error in a coupling's size was 39%, with 8 within 30%. DD-PBE0's was 39%, r²SCAN's 51% and PBEsol's 48%. Even the 16 d³ and d⁵ ions of V to Fe, which have little orbital moment, were all too small in size in HSE06, by 30 to 57%. The 5 d⁷ and d⁸ ions of Co, Ni and Cu, whose orbital term is left out, were all too large, by 15 to 216%. For nuclei other than transition-metal guests' own, the method passed its check against 73 measured couplings of 45 centres: HSE06's median error in a coupling's size was 7%, with 65 within 30%. DD-PBE0's was 7%, r²SCAN's 10% and PBEsol's 19%. HSE06's median error in 16 measured quadrupole couplings' sizes was 8%, and 58 of 71 centres had the point group of their source's model. Signs weren't checked, and many of the measured values were read from abstracts or from others' tables. Another 8 measured centres have no finished calculation.", "known_error": "In tests in HSE06 on a few centres, the largest coupling of the atom with the most spin changed by up to 7% in a cell twice as large (5 centres, in SiC, AlN, Si₃N₄ and HfO₂), by up to 3% with a higher cutoff and finer grids (9 centres), and by under 1% when relaxed further (10). In the first two of those tests, weaker couplings changed by up to 11% and 6%. All of those were at the Γ point. For five more centres in smaller cells of InGaZnO₄, In₂O₃ and ZnO, three of them at a mean-value point, the higher cutoff and finer grids changed none by over 4%. In narrower gaps the spin reaches further, and the errors are larger: for Se⁺ in Si, in PBEsol, 512 sites on a mesh changed the nearest Si's coupling by about 20%, and a weaker one by over a factor of two. Each PAW file was tested on a few small radicals or free ions, against all-electron X2C in PySCF in the same functional, with the coupling's operator by our own code. Each isotope below has VASP's error in a for the worst test with s-like spin, and for the worst with pure p or d spin, whose a comes from polarisation alone, where there was such a test. Those errors are percentages of the all-electron HSE06 value, and a positive one lies on the side away from zero. With p or d spin, much of r²SCAN's and PBEsol's difference from HSE06 in a is this error in the core's treatment, so b and the atoms' spins compare the functionals more fairly. The field gradients weren't tested in that way. Quadrupole couplings of B, Zn, Ga, Ge and In may be somewhat off. Searching 47 defects again, with three times the random moves, found a state that was over 0.1 eV lower at 5 of their 154 stable charges (3%), all in oxides.", "definitions": "Couplings are for H = S·A·I, with the state's whole spin S, and include the sign of the isotope's magnetic moment. The isotropic part a is the contact term. The axial part b is half of the dipolar principal value of largest size, so an axial tensor has a + 2b along its axis and a − b across it. At g = 2, 28.0 MHz splits a line by 1 mT. Vzz is the electric field gradient's principal value of largest size, and η is |Vxx − Vyy|/|Vzz|. In the methods other than HSE06, b and Vzz are from the principal values whose axes lie nearest to HSE06's. An atom's spin is the net spin, in electrons, of all the space that is nearer to it than to any other atom, so a vacancy's is shared among its neighbours. The parts by angular momentum are those within its PAW sphere, which misses much of a diffuse orbital and can take in some of a neighbour's. Places are in Å from the defect's middle. They and the axes are in the Cartesian frame of the primitive cell below. A small v is a vacancy.", "notes": ["Spin lies in the d shell of Au. Except in high-spin d⁵ and octahedral d³, the missing orbital term can change its couplings by up to a factor of three, or even their sign.", "The quadrupole coupling of Al may be somewhat too small, through its PAW file."], "structure_in_HSE06": {"in_words": "One Au lies on a 4-fold site of Al, with 4 N at 2.15 to 2.20 Å.", "atoms_as_element_x_y_z_spin": ["Au 0.00 0.00 0.00 0.40", "N 0.00 -0.01 2.15 0.30", "N 0.00 2.09 -0.67 0.06", "N -1.81 -1.07 -0.67 0.06", "N 1.81 -1.07 -0.67 0.06"]}, "spin_on_all_atoms_by_element": {"HSE06": {"Al": 0.02, "Au": 0.4, "N": 0.58}, "DD-PBE0": {"Al": 0.02, "Au": 0.4, "N": 0.58}, "r²SCAN": {"Al": 0.03, "Au": 0.38, "N": 0.6}, "PBEsol": {"Al": 0.04, "Au": 0.35, "N": 0.6}, "PBEsol on the mesh": {"Al": 0.04, "Au": 0.35, "N": 0.6}}, "isotopes": {"¹⁹⁷Au": {"I": "3/2", "γ/2π_MHz/T": 0.741, "Q_barn": 0.547, "natural_abundance_percent": 100.0, "tests_on_radicals": {"with pure d spin": {"all_electron_a_in_HSE06_MHz": -179, "VASP's_error_percent": {"HSE06": -9, "PBEsol": 14}}, "with s-like spin": {"all_electron_a_in_HSE06_MHz": 2786, "VASP's_error_percent": {"HSE06": 5, "r²SCAN": 8, "PBEsol": 12}}, "VASP's_error_in_b_in_HSE06_percent": 25}}, "¹⁴N": {"I": "1", "γ/2π_MHz/T": 3.078, "Q_barn": 0.02044, "natural_abundance_percent": 99.632, "tests_on_radicals": {"with s-like spin": {"all_electron_a_in_HSE06_MHz": 127, "VASP's_error_percent": {"HSE06": 2, "r²SCAN": 13, "PBEsol": 5}}, "with pure p spin": {"all_electron_a_in_HSE06_MHz": 26.2, "VASP's_error_percent": {"HSE06": 6, "r²SCAN": 67, "PBEsol": 22}}, "VASP's_error_in_b_in_HSE06_percent": 3}}, "²⁷Al": {"I": "5/2", "γ/2π_MHz/T": 11.103, "Q_barn": 0.1466, "natural_abundance_percent": 100.0, "tests_on_radicals": {"with s-like spin": {"all_electron_a_in_HSE06_MHz": 640, "VASP's_error_percent": {"HSE06": -1, "r²SCAN": -5, "PBEsol": 0}}, "with pure p spin": {"all_electron_a_in_HSE06_MHz": -118, "VASP's_error_percent": {"HSE06": 4, "r²SCAN": 11, "PBEsol": -4}}, "VASP's_error_in_b_in_HSE06_percent": 0}}}, "about_the_shells": "No symmetry was imposed on the runs. The approximate point group has those of the crystal's operations that keep the nearby atoms within 0.07 Å (0.2 Å in a flexible network, if its bonds match), and the main spins and their couplings within 15%, in HSE06 or on a mesh if one was run. Spins and tensors are averaged over it, since the supercell and its k-point often have less symmetry than the defect. Where they split like nuclei by more than that, the group found is too low. A shell is the nuclei of one element that lie about as far from the defect's middle and whose principal values match within about 5% of the largest, by symmetry or by chance. Its values are their mean, and its place, neighbours and axis are those of one of them. Only the defect's own atoms, those with the most spin and the most strongly coupled are given, and none that lies nearly as close to the defect's image in the next cell. The values are for one frozen structure, whose spin can be gathered on fewer atoms than ESR finds. A real centre that hops or tunnels between like distortions shows their average, and one on another of the host's sites may differ.", "approximate_point_group": "C3v", "shells": [{"nucleus": "¹⁹⁷Au", "count": 1, "role": "the defect's own and the one with the most spin in HSE06", "place_Å": "0.00 0.00 0.00", "neighbours": "4 N at 2.15 to 2.20 Å", "spin_on_each_atom": {"HSE06": 0.396, "DD-PBE0": 0.396, "r²SCAN": 0.376, "PBEsol": 0.354, "PBEsol on the mesh": 0.354}, "spin_in_its_sphere_in_HSE06": {"s": -0.009, "p": 0.038, "d": 0.346}, "isotropic_a_MHz": {"HSE06": -109, "DD-PBE0": -108, "r²SCAN": -84.4, "PBEsol": -50.6, "PBEsol on the mesh": -50.2}, "core's_part_of_a_in_HSE06_MHz": -59.1, "axial_b_MHz": {"HSE06": 25.7, "DD-PBE0": 25.7, "r²SCAN": 24.3, "PBEsol": 23.1, "PBEsol on the mesh": 23.1}, "principal_values_in_HSE06_MHz": [-135, -135, -57.6], "axis_of_b_in_HSE06": "0.00 0.00 1.00"}, {"nucleus": "¹⁴N", "count": 1, "place_Å": "0.00 -0.01 2.15", "from_the_nearest_atom_with_the_most_spin_Å": 2.15, "neighbours": "3 Al at 1.86 Å and 1 Au at 2.15 Å", "spin_on_each_atom": {"HSE06": 0.299, "DD-PBE0": 0.298, "r²SCAN": 0.291, "PBEsol": 0.269, "PBEsol on the mesh": 0.27}, "spin_in_its_sphere_in_HSE06": {"s": 0.011, "p": 0.203}, "isotropic_a_MHz": {"HSE06": 21.3, "DD-PBE0": 20.9, "r²SCAN": 28.6, "PBEsol": 16.2, "PBEsol on the mesh": 16.5}, "core's_part_of_a_in_HSE06_MHz": -15.1, "axial_b_MHz": {"HSE06": 15.3, "DD-PBE0": 15.2, "r²SCAN": 15.0, "PBEsol": 13.3, "PBEsol on the mesh": 13.4}, "principal_values_in_HSE06_MHz": [51.8, 5.97, 5.97], "axis_of_b_in_HSE06": "0.00 0.00 1.00", "quadrupole_coupling_eQVzz/h_MHz": {"HSE06": 3.53, "DD-PBE0": 3.52, "r²SCAN": 3.46, "PBEsol": 3.36, "PBEsol on the mesh": 3.34}, "η_in_HSE06": 0.0}, {"nucleus": "²⁷Al", "count": 1, "place_Å": "0.00 -0.01 -4.96", "from_the_nearest_atom_with_the_most_spin_Å": 4.96, "neighbours": "4 N at 1.89 to 1.91 Å", "spin_on_each_atom": {"HSE06": 0.006, "DD-PBE0": 0.006, "r²SCAN": 0.007, "PBEsol": 0.007, "PBEsol on the mesh": 0.007}, "spin_in_its_sphere_in_HSE06": {"s": 0.001, "p": 0.003, "d": 0.001}, "isotropic_a_MHz": {"HSE06": 11.5, "DD-PBE0": 11.7, "r²SCAN": 13.7, "PBEsol": 13.8, "PBEsol on the mesh": 13.8}, "axial_b_MHz": {"HSE06": 1.49, "DD-PBE0": 1.5, "r²SCAN": 1.61, "PBEsol": 1.72, "PBEsol on the mesh": 1.76}, "principal_values_in_HSE06_MHz": [14.5, 10.0, 10.0], "axis_of_b_in_HSE06": "0.00 0.00 1.00", "quadrupole_coupling_eQVzz/h_MHz": {"HSE06": 1.56, "DD-PBE0": 1.56, "r²SCAN": 1.56, "PBEsol": 1.58, "PBEsol on the mesh": 1.54}, "η_in_HSE06": 0.0}, {"nucleus": "¹⁴N", "count": 1, "place_Å": "0.00 -0.02 -3.05", "from_the_nearest_atom_with_the_most_spin_Å": 3.05, "neighbours": "4 Al at 1.91 Å", "spin_on_each_atom": {"HSE06": 0.04, "DD-PBE0": 0.04, "r²SCAN": 0.043, "PBEsol": 0.046, "PBEsol on the mesh": 0.046}, "spin_in_its_sphere_in_HSE06": {"s": 0.004, "p": 0.026}, "isotropic_a_MHz": {"HSE06": 10.0, "DD-PBE0": 10.0, "r²SCAN": 11.6, "PBEsol": 9.94, "PBEsol on the mesh": 9.92}, "core's_part_of_a_in_HSE06_MHz": -1.76, "axial_b_MHz": {"HSE06": 1.96, "DD-PBE0": 1.96, "r²SCAN": 2.1, "PBEsol": 2.14, "PBEsol on the mesh": 2.15}, "principal_values_in_HSE06_MHz": [13.9, 8.06, 8.06], "axis_of_b_in_HSE06": "0.00 0.00 1.00", "quadrupole_coupling_eQVzz/h_MHz": {"HSE06": 0.21, "DD-PBE0": 0.21, "r²SCAN": 0.21, "PBEsol": 0.24, "PBEsol on the mesh": 0.22}, "η_in_HSE06": 0.0}, {"nucleus": "²⁷Al", "count": 3, "place_Å": "1.58 -0.93 2.51", "from_the_nearest_atom_with_the_most_spin_Å": 3.11, "neighbours": "4 N at 1.86 to 1.91 Å", "spin_on_each_atom": {"HSE06": 0.001, "DD-PBE0": 0.001, "r²SCAN": 0.001, "PBEsol": 0.003, "PBEsol on the mesh": 0.003}, "spin_in_its_sphere_in_HSE06": {"s": -0.001, "p": -0.002, "d": 0.002}, "isotropic_a_MHz": {"HSE06": -12.2, "DD-PBE0": -12.1, "r²SCAN": -12.7, "PBEsol": -9.59, "PBEsol on the mesh": -9.66}, "axial_b_MHz": {"HSE06": -0.39, "DD-PBE0": -0.39, "r²SCAN": -0.35, "PBEsol": -0.44, "PBEsol on the mesh": -0.44}, "principal_values_in_HSE06_MHz": [-13.0, -12.0, -11.7], "axis_of_b_in_HSE06": "0.50 0.87 0.00", "quadrupole_coupling_eQVzz/h_MHz": {"HSE06": 4.06, "DD-PBE0": 4.07, "r²SCAN": 3.98, "PBEsol": 3.99, "PBEsol on the mesh": 3.97}, "η_in_HSE06": 0.64}, {"nucleus": "¹⁴N", "count": 3, "place_Å": "-1.81 -1.07 -0.67", "from_the_nearest_atom_with_the_most_spin_Å": 2.2, "neighbours": "3 Al at 1.81 to 1.84 Å and 1 Au at 2.20 Å", "spin_on_each_atom": {"HSE06": 0.06, "DD-PBE0": 0.06, "r²SCAN": 0.063, "PBEsol": 0.063, "PBEsol on the mesh": 0.063}, "spin_in_its_sphere_in_HSE06": {"s": 0.002, "p": 0.04}, "isotropic_a_MHz": {"HSE06": 2.63, "DD-PBE0": 2.56, "r²SCAN": 3.99, "PBEsol": 1.68, "PBEsol on the mesh": 1.64}, "core's_part_of_a_in_HSE06_MHz": -3.0, "axial_b_MHz": {"HSE06": 3.28, "DD-PBE0": 3.27, "r²SCAN": 3.37, "PBEsol": 3.18, "PBEsol on the mesh": 3.15}, "principal_values_in_HSE06_MHz": [9.18, -0.7, -0.6], "axis_of_b_in_HSE06": "0.51 0.30 0.81", "quadrupole_coupling_eQVzz/h_MHz": {"HSE06": 1.63, "DD-PBE0": 1.62, "r²SCAN": 1.66, "PBEsol": 1.66, "PBEsol on the mesh": 1.66}, "η_in_HSE06": 0.36}, {"nucleus": "¹⁴N", "count": 3, "place_Å": "1.57 -0.92 4.42", "from_the_nearest_atom_with_the_most_spin_Å": 4.78, "neighbours": "4 Al at 1.88 to 1.91 Å", "spin_on_each_atom": {"HSE06": 0.014, "DD-PBE0": 0.014, "r²SCAN": 0.016, "PBEsol": 0.017, "PBEsol on the mesh": 0.017}, "spin_in_its_sphere_in_HSE06": {"s": 0.001, "p": 0.01}, "isotropic_a_MHz": {"HSE06": 2.39, "DD-PBE0": 2.38, "r²SCAN": 2.87, "PBEsol": 2.22, "PBEsol on the mesh": 2.19}, "core's_part_of_a_in_HSE06_MHz": -0.7, "axial_b_MHz": {"HSE06": 0.81, "DD-PBE0": 0.81, "r²SCAN": 0.9, "PBEsol": 0.93, "PBEsol on the mesh": 0.91}, "principal_values_in_HSE06_MHz": [4.01, 1.59, 1.56], "axis_of_b_in_HSE06": "0.55 -0.32 0.77", "quadrupole_coupling_eQVzz/h_MHz": {"HSE06": -0.14, "DD-PBE0": -0.14, "r²SCAN": -0.13, "PBEsol": -0.1, "PBEsol on the mesh": -0.11}, "η_in_HSE06": 0.69}, {"nucleus": "²⁷Al", "count": 3, "place_Å": "-1.58 -0.93 -2.49", "from_the_nearest_atom_with_the_most_spin_Å": 3.09, "neighbours": "4 N at 1.84 to 1.91 Å", "spin_on_each_atom": {"HSE06": 0.004, "DD-PBE0": 0.004, "r²SCAN": 0.004, "PBEsol": 0.006, "PBEsol on the mesh": 0.006}, "spin_in_its_sphere_in_HSE06": {"d": 0.002}, "isotropic_a_MHz": {"HSE06": 2.35, "DD-PBE0": 2.57, "r²SCAN": 2.51, "PBEsol": 4.65, "PBEsol on the mesh": 4.84}, "axial_b_MHz": {"HSE06": 0.79, "DD-PBE0": 0.79, "r²SCAN": 0.86, "PBEsol": 0.96, "PBEsol on the mesh": 0.93}, "principal_values_in_HSE06_MHz": [3.93, 1.86, 1.28], "axis_of_b_in_HSE06": "-0.13 -0.07 0.99", "quadrupole_coupling_eQVzz/h_MHz": {"HSE06": -3.1, "DD-PBE0": -3.1, "r²SCAN": -2.97, "PBEsol": -2.99, "PBEsol on the mesh": -3.02}, "η_in_HSE06": 0.7}], "agreement_between_methods": {"about": "Each is against HSE06. The overlap is 1 − Σ|s − s′|/Σ(|s| + |s′|) over all atoms, and is 1 where their spins are the same. The counts and the mean are over the shells above that have a principal value of 5 MHz or more in HSE06, and the mean is of the changes' sizes, in the principal value whose axis lies nearest to that of HSE06's largest. DD-PBE0 has nearly HSE06's share of exact exchange in this host, so their agreement is little test.", "DD-PBE0": {"overlap_of_the_atoms'_spins": 1.0, "shells_with_the_same_sign_of_a": "6 of 6", "same_strongest_shell": true, "mean_change_in_the_largest_principal_value_percent": 1}, "r²SCAN": {"overlap_of_the_atoms'_spins": 0.97, "shells_with_the_same_sign_of_a": "6 of 6", "same_strongest_shell": true, "mean_change_in_the_largest_principal_value_percent": 14}, "PBEsol": {"overlap_of_the_atoms'_spins": 0.93, "shells_with_the_same_sign_of_a": "6 of 6", "same_strongest_shell": true, "mean_change_in_the_largest_principal_value_percent": 19}}, "host_crystal": {"space_group": "P6_3mc", "primitive_cell_Å": ["3.1071 0.0000 0.0000", "-1.5536 2.6908 0.0000", "0.0000 0.0000 4.9789"], "supercell_matrix": [[-4, 0, 0], [1, -2, 2], [2, 5, 0]], "nearest_image_Å": 12.4}, "run_times": ["a rough start in PBEsol or PBEsol+U, an HSE06 relaxation, and the couplings in HSE06 and then in the three other methods, and in PBEsol on a mesh, in VASP (160 atoms): 2,211 s on 16 vCPUs (AMD EPYC)."]}